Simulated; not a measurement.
{"formula": "RaMn(PO4)2", "space_group": "C2/m", "property": "relaxed structure and formation energy", "method": {"name": "r²SCAN+U (U = 1.7 eV on Mn)", "program": "dft", "known_error": "On oxides and halides with a U in our tests, it missed measured formation enthalpies by 0.03 eV per atom and volumes by 1% on average."}, "notes": ["DFT took every step of the relaxation. No distortion of lower symmetry was looked for, except any that an order of spins or orbitals brings, so the crystal may be unstable against one.", "The values with spin–orbit coupling rest on a further run, with no atom moved and the spins started along c. All the others leave it out.", "The hull is built from a list of measured and predicted phases of these elements, in the same method. Most of those were relaxed by a learned potential and then loosely by DFT, which in a few left the potential's cell as it was.", "The energies of the metals with a U, and of O₂, F₂ and Cl₂, each have a shift that is fitted to measured formation enthalpies.", "A label such as O1 counts that element's sites, in the structure's order.", "The formation energy is relative to bcc Ra, Mn's fitted energy, black P (measured enthalpies usually start from red P or else from white P, which lies higher) and O₂'s fitted energy.", "Our list of phases has no other structure of this formula, so none was compared.", "Nearly all the compounds of Ra from which the hull is built are copies of like elements' compounds, so a missing competing phase is likelier than usual.", "Radium has no stable isotope, so this crystal is radioactive.", "Its gap is called direct or indirect in the zone of the magnetic cell, which is twice as large as the crystal's primitive cell and folds its bands.", "In our tests on oxides, the gap in r²SCAN with a U missed measured ones by 0.5 eV on average, and was about as often too wide as too narrow.", "r²SCAN+U can choose the wrong magnetic order, or give one to a crystal that really has none."], "values": {"formation_energy_eV_per_atom": -2.612, "energy_above_hull_meV_per_atom": 0, "band_gap_eV": 2.2, "gap_is_direct": false, "least_direct_gap_eV": 2.22, "density_g_per_cm3": 4.83, "volume_Å3_per_atom": 13.5, "magnetic_order": "antiferromagnetic", "kind_of_order_is_decided_in_this_method": true, "net_moment_μB_per_formula_unit": 0.0, "formation_energy_with_spin_orbit_eV_per_atom": -2.611, "band_gap_with_spin_orbit_eV": 2.2, "dimensions_of_bonding": 3, "is_polar": false, "nearest_neighbours_Å": {"P–O": 1.52, "Mn–O": 1.85, "Ra–O": 2.85}, "neighbours": {"Ra": "10 O (2 at 2.85, 4 at 2.89 and 4 at 3.07 Å)", "Mn": "6 O (2 at 1.85 and 4 at 1.90 Å) [MnO₆ octahedron]", "P": "4 O (2 at 1.52 and 2 at 1.56 Å)", "O1": "1 P at 1.52 Å and 1 Mn at 1.85 Å (P–O–Mn 144°)", "O2": "1 P at 1.52 Å and 3 Ra (1 at 2.85 and 2 at 3.07 Å)", "O3": "1 P at 1.56 Å, 1 Mn at 1.90 Å (P–O–Mn 135°) and 1 Ra at 2.89 Å"}, "shortest_distances_of_other_pairs_Å": {"Ra–Mn": 3.94}, "lowest_mixture_of_other_formulas": [{"formula": "MnPO4", "space_group": "P2_1/c", "share_of_atoms": 0.5, "formation_energy_eV_per_atom": -2.34, "structure_is_by_analogy": true}, {"formula": "Ra2P2O7", "space_group": "Pnma", "share_of_atoms": 0.458, "formation_energy_eV_per_atom": -3.057, "structure_is_by_analogy": true}, {"formula": "O2", "share_of_atoms": 0.042}], "energy_above_that_mixture_meV_per_atom": -41}, "structure": {"cell": {"a": 8.04, "b": 5.138, "c": 7.878, "beta": 95.29}, "sites": [["Ra", "2a", 0, 0, 0], ["Mn", "2c", 0, 0, 0.5], ["P", "4i", 0.3705, 0, 0.6902], ["O", "4i", 0.2301, 0, 0.5466], ["O", "4i", 0.3201, 0, 0.8711], ["O", "8j", 0.0178, 0.2553, 0.3278]], "relaxed_in": "r²SCAN+U (U = 1.7 eV on Mn)", "before_relaxation": {"source": "a guess, made by putting other elements into another crystal's structure, with its cell estimated from like compounds, by learned potentials and a fit to DFT's volumes", "space_group": "C2/m", "cell": {"a": 8.1, "b": 5.172, "c": 7.768, "beta": 94.49}, "sites": [["Ra", "2a", 0, 0, 0], ["Mn", "2c", 0, 0, 0.5], ["P", "4i", 0.3682, 0, 0.6957], ["O", "4i", 0.2297, 0, 0.5483], ["O", "4i", 0.315, 0, 0.8797], ["O", "8j", 0.0197, 0.2547, 0.3235]]}}, "notes_on_the_results": {"notes": ["Through its 10 O, Ra shares edges with 6 Ra, 2 Mn and 4 P, and corners with 2 P. Through its 6 O, Mn shares edges with 2 Ra, and corners with 6 P. Through its 4 O, P shares edges with 2 Ra, and corners with 1 Ra and 3 Mn.", "The relaxed crystal is itself among the listed phases, one built by analogy with a form of BaMnP₂O₈.", "Occupations of the d shells' natural orbitals, out of 1 for each spin, with U = 1.7 eV on Mn: Mn, majority 0.99 × 3, 0.46, 0.44 and minority 0.31, 0.30, 0.15, 0.14, 0.11."]}, "run_times": {"relaxation_and_ground_state": ["r²SCAN+U single point, 8 runs: from 14 s (12 atoms, 64 k-points, light settings) to 32 s (12 atoms, 64 k-points, spin-polarised) on 4 vCPUs, summing to 2.8 min.", "r²SCAN+U single point, 5 runs (spin-polarised): from 6 s (24 atoms, 36 k-points, light settings) to 28 s (24 atoms, 128 k-points) on 16 vCPUs, summing to 77 s.", "r²SCAN+U relaxation (12 atoms, 64 k-points, spin-polarised, 8 steps): 56 s on 16 vCPUs (Intel Xeon).", "r²SCAN+U single point with band energies, 3 runs (24 atoms, spin-polarised): from 27 s (128 k-points, bands at 46 k-points) to 1.7 min (128 k-points, bands at 146 k-points) on 16 vCPUs, summing to 2.6 min.", "r²SCAN+U+SOC single point with band energies (24 atoms, 24 k-points, bands at 12 k-points): 2.4 min on 16 vCPUs (Intel Xeon).", "Together these used 2.1 vCPU-hours."]}}